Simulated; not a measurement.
{"formula": "PrSiBO5", "space_group": "P3_1", "property": "effective masses", "method": {"name": "r²SCAN without spin–orbit coupling or phonons, as the bare bands' conductivity masses, averaged over each edge's carriers at 300 K", "program": "Our DFT code and BoltzTraP2 26.3.1"}, "notes": ["A carrier's mass is the harmonic mean over directions.", "The distance to the next band is the least at one k-point, among the states within 0.1 eV of the edge.", "A density-of-states mass gives the effective density of states at 300 K, and can lie under the conductivity mass where a band isn't parabolic.", "Real 4f levels, which are left out, can lie within the gap, and then take the place of a band edge.", "Values are capped at 50 mₑ. A heavier mass is only rough, and the interpolation's noise can make it far too light.", "Coordinates of k are in the reciprocal axes of the conventional cell.", "The remaining notes are on the crystal's structure and ground state.", "Pr is calculated as trivalent, with its 4f electrons held in the core, so their moment and levels are left out. Its PAW file is pslibrary's, regenerated with an added f projector that was set by agreement with VASP.", "Pr's filled 4f level can really lie above the anions' bands, and narrow the gap greatly.", "The gap in r²SCAN is usually too narrow, unless a real 4f level lies inside it."], "caution": "Some of these results are doubtful; see the notes after them.", "structure": {"cell": {"a": 6.869, "c": 6.656}, "sites": [["Pr", "3a", 0.0008, 0.4157, 0], ["Si", "3a", 0.0018, 0.4166, 0.4977], ["B", "3a", 0.1153, 0.0999, 0.3608], ["O", "3a", 0.0642, 0.0105, 0.562], ["O", "3a", 0.1391, 0.3305, 0.3496], ["O", "3a", 0.1477, 0.6021, 0.6633], ["O", "3a", 0.3494, 0.1546, 0.3076], ["O", "3a", 0.5268, 0.3924, 0.6691]], "relaxed_in": "r²SCAN", "starting_structure": "a guess, made by putting other elements into another crystal's structure, and relaxing or resizing it with learned potentials"}, "values": {"electron_mass_mₑ": 3.4, "electron_masses_by_direction_mₑ": {"in the ab plane": 3.8, "along c": 2.8}, "electron_density_of_states_mass_mₑ": 3.0, "effective_density_of_conduction_states_at_300_K_per_cm3": 1.3e+20, "conduction_bottom_at": "Γ", "distance_to_the_next_conduction_band_eV": 0.0, "hole_mass_mₑ": 2.6, "hole_masses_by_direction_mₑ": {"in the ab plane": "over 50", "along c": 0.87}, "hole_density_of_states_mass_mₑ": 9.1, "effective_density_of_valence_states_at_300_K_per_cm3": 6.9e+20, "valence_top_at": "near k = (0.67, −0.33, 0.01)", "distance_to_the_next_valence_band_eV": 0.4}, "ground_state": {"method": "r²SCAN", "program": "our DFT code", "energy_above_hull_meV_per_atom": 0, "magnetic_order_without_4f_moments": "none"}, "notes_on_the_results": {"notes": ["Holes, whose edge lies at a point near k = (0.67, −0.33, 0.01): 91 mₑ in the ab plane and 0.87 along c, with a harmonic mean of 2.55. Their density-of-states mass, with all bands and valleys, is 9.11 mₑ. At the edge's own wavevector, the next band lies 0.61 eV lower. Among the states within 0.1 eV of the edge, that vertical distance falls to about 0.40 eV.", "The remaining notes are on the crystal's structure and ground state.", "Learned potentials relaxed some other structures of this formula and put them higher, and DFT didn't calculate them, so one may still be lower."], "on_the_method": {"known_error": "We have no test on bands as narrow as its electrons', whose masses depend strongly on the functional, and whose real carriers often hop as small polarons."}}, "run_times": {"this_property": ["Our DFT code, r²SCAN single point with band energies, 6 runs (24 atoms, 4×4×4 k-mesh): from 9 s (bands at 58 k-points) to 53 s (bands at 320 k-points) on 16 vCPUs, summing to 2.8 min.", "BoltzTraP2, band interpolation and Boltzmann transport (24 atoms, 8 bands, 572 irreducible k-points): 16 s on 4 vCPUs (Intel Xeon).", "Together these used 45 vCPU-minutes."]}}